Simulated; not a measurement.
{"formula": "Na2ReH9", "space_group": "Pnma", "property": "band gap", "method": {"name": "HSE06, without phonons or spin–orbit coupling, but for the values that name the coupling", "program": "dft"}, "notes": ["HSE06's band edges were sought on its k-mesh, at points where the ground state's bands lie at or near their edges, and where its own levels pointed to a narrower gap. So a place that symmetry doesn't fix is usually taken from those bands, and is only rough.", "The change that spin–orbit coupling makes to the gap is from HSE06 made self-consistent with it.", "Coordinates of k are in the reciprocal axes of the conventional cell."], "structure": {"cell": {"a": 8.674, "b": 5.123, "c": 9.882}, "sites": [["Na", "4c", 0.0416, 0.25, 0.161], ["Na", "4c", 0.126, 0.25, 0.5731], ["Re", "4c", 0.2506, 0.25, 0.8823], ["H", "4c", 0.0593, 0.25, 0.8791], ["H", "4c", 0.3434, 0.25, 0.0312], ["H", "4c", 0.344, 0.25, 0.7357], ["H", "8d", 0.1103, 0.5157, 0.3785], ["H", "8d", 0.1763, 0.0139, 0.9835], ["H", "8d", 0.1834, 0.0141, 0.7782]], "relaxed_in": "r²SCAN", "starting_structure": "a guess, made by putting other elements into another crystal's structure, and relaxing or resizing it with learned potentials"}, "values": {"band_gap_eV": 6.28, "gap_type": "direct", "valence_top_at": "near k = (0.01, 0.36, 0.02)", "conduction_bottom_at": "near k = (0.01, 0.36, 0.02)", "least_direct_gap_eV": 6.28, "band_gap_with_spin_orbit_eV": 6.11, "gap_type_with_spin_orbit": "indirect, but nearly direct", "least_direct_gap_with_spin_orbit_eV": 6.12}, "ground_state": {"method": "r²SCAN", "program": "dft", "energy_above_hull_meV_per_atom": 0, "band_gap_eV": 5.55, "band_gap_with_spin_orbit_eV": 5.4, "magnetic_order": "none"}, "notes_on_the_results": {"on_the_method": {"known_error": "In our tests on 19 crystals other than halides to which it gave over 6 eV, HSE06 missed the measured gap, mostly an edge of absorption, by 0.65 eV on average, and was usually too narrow."}}, "run_times": {"this_property": ["HSE06 single point with band energies, 2 runs (48 atoms): 14 s (8 k-points, bands at 4 k-points) and 43 s (18 k-points, bands at 8 k-points) on 16 vCPUs (Intel Xeon).", "HSE06+SOC single point with band energies (48 atoms, 8 k-points, bands at 4 k-points): 2.2 min on 32 vCPUs (Intel Xeon).", "Together these used 85 vCPU-minutes."]}}